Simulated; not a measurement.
{"formula": "Th2B2C3", "space_group": "Pnnm", "property": "plasma frequency and Fermi velocity", "method": {"name": "r²SCAN", "program": "The DFT code and BoltzTraP2 26.3.1", "known_error": "In our tests on 28 metals, its plasma frequencies missed the measured ones by 13% in the median and were mostly too high, most of all in the magnets Fe and FeSn, at 1.7 and 2.6 times the measured."}, "notes": ["BoltzTraP2 interpolated the bands from 486 irreducible k-points. The sums over the Fermi surface are at 300 K, without spin–orbit coupling. The plasma frequency is Drude's, unscreened. All electrons are taken to have one mean free path λ, which isn't calculated. Correlations that make electrons heavier are left out."], "values": {"plasma_frequency_eV": 2.84, "rms_fermi_velocity_1e5_m_per_s": 4.85, "resistivity_times_mean_free_path_1e-16_ohm_m2": 31.7, "lowest_plasma_frequency_eV": 1.35, "highest_plasma_frequency_eV": 4.04, "resistivity_times_mean_free_path_along_best_axis_1e-16_ohm_m2": 16.9, "resistivity_times_mean_free_path_along_worst_axis_1e-16_ohm_m2": 124}, "structure": {"cell": {"a": 3.997, "b": 13.129, "c": 3.66}, "sites": [["Th", "4g", 0.3571, 0.3562, 0], ["B", "4g", 0.3311, 0.0515, 0], ["C", "2a", 0, 0, 0], ["C", "4g", 0.3915, 0.1666, 0]], "relaxed_in": "r²SCAN", "starting_structure": "a calculated one from the Open Quantum Materials Database"}, "ground_state": {"method": "r²SCAN", "program": "dft", "energy_above_hull_meV_per_atom": 0, "magnetic_order": "none"}, "notes_on_the_results": {"notes": ["The plasma frequency is 4.04 eV along a, 2.46 along c and 1.35 along b, with a root mean square of 2.84. On their own k-mesh, these sums have 0.18 states per eV and atom at the Fermi level.", "The resistivity times λ is 16.9 × 10⁻¹⁶ Ω m² along a, 36.5 along c and 124 along b, with a harmonic mean of 31.7."]}, "run_times": {"this_property": ["r²SCAN single point with band energies, 5 runs (14 atoms, 224 k-points): from 11 s (bands at 84 k-points) to 23 s (bands at 320 k-points) on 16 vCPUs (AMD EPYC), summing to 76 s.", "BoltzTraP2, band interpolation and Boltzmann transport, 3 runs (14 atoms, 4 bands): from 3 s (486 irreducible k-points) to 5 s (210 irreducible k-points) on 4 vCPUs (AMD EPYC), summing to 13 s.", "Together these used 21 vCPU-minutes."]}}